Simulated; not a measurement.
{"formula": "CsOH·3H2O", "space_group": "P2_1/c", "property": "point defect", "of": {"defect": "Yb on Cs's site"}, "method": {"name": "r²SCAN+rVV10 supercell at one k-point, searched from several starting structures in PBEsol, corrected for its size, and set against HSE06's band edges", "program": "VASP 6.6.1, with our DFT code for the band edges and the permittivity, and pydefect 0.10.1 for the correction", "known_error": "Levels of a 4f shell weren't checked against measurement, but in r²SCAN Eu's lay 1.1 and 2.9 eV nearer the valence band, in two crystals, than an empirical model of spectra puts them; formation energies were 0.5 eV off for Schottky and Frenkel pairs, nearly all in halides, and a like calculation of neutral oxygen vacancies was 0.8 eV off."}, "notes": ["Charges from +2 to −1 were calculated, in a supercell of 96 atoms whose images lie 10.4 Å apart. There, at one mean-value k-point, away from Γ, VASP relaxed 14 defect structures with PBEsol, and then, with r²SCAN+rVV10, the best at each charge that the defect held. A relaxation stops, often at its first step in the second functional, once it is predicted to gain under 4 meV more in the first or 8 meV in the second, and that gain is counted. One that runs out of steps may have up to 50 meV left. The size correction (after Kumagai and Oba) uses a static permittivity of 6.7 to 7.7 by axis.", "Only the nearest neighbours are listed, so longer bonds may be left out.", "The remaining notes are on the crystal's structure and ground state.", "The gap in r²SCAN+rVV10 is typically 20 to 30% too narrow, by our tests."], "caution": "Some of these results are doubtful; see the notes after them.", "values": {"stable_charges": null, "transition_levels": null, "formation_energy_with_fermi_level_at_valence_band_top_eV": null, "formation_energy_with_fermi_level_in_mid_gap_eV": null}, "structure": {"cell": {"a": 8.597, "b": 5.923, "c": 12.125, "beta": 127.78}, "sites": [["Cs", "4e", 0.1822, 0.1578, 0.2428], ["O", "4e", 0.002, 0.7067, 0.0973], ["O", "4e", 0.2696, 0.6281, 0.4361], ["O", "4e", 0.3042, 0.5345, 0.111], ["O", "4e", 0.4957, 0.1831, 0.1369], ["H", "4e", 0.1129, 0.1207, 0.4807], ["H", "4e", 0.1152, 0.6448, 0.1048], ["H", "4e", 0.3013, 0.6491, 0.0518], ["H", "4e", 0.3419, 0.5129, 0.5102], ["H", "4e", 0.3532, 0.6577, 0.4073], ["H", "4e", 0.4294, 0.6295, 0.263], ["H", "4e", 0.4235, 0.1724, 0.6268]], "relaxed_in": "r²SCAN+rVV10", "starting_structure": "a measured one from the Crystallography Open Database"}, "ground_state": {"method": "r²SCAN+rVV10", "program": "our DFT code", "energy_above_hull_meV_per_atom": 0, "magnetic_order": "none"}, "notes_on_the_results": {"notes": ["The band edges are HSE06's, by our DFT code, 6.5 eV apart. Aligned by the mean electrostatic potential, HSE06's valence-band top lies 0.78 eV below r²SCAN+rVV10's, and its conduction-band bottom 0.38 eV above r²SCAN+rVV10's, whose gap is 5.35 eV with the supercell's settings. Unless it is said below, a deep level stays put while those edges move, so its depth changes by that edge's shift.", "The defect's levels aren't settled, since at a charge of +2, +1 and 0 a run didn't finish or didn't settle.", "The study goes on without counting those runs of the defect, so none of the numbers below is settled. That leaves no calculated state at a charge of +2, though one there may be stable. It may lie far lower, so any formation energy below may be far too high, and any charge beyond those that were calculated is a guess. As the Fermi level rises through the gap, the defect's charge goes from +1 to 0, then −1. (+1/0) lies 5.99 eV above the valence-band top and 0.52 eV below the conduction-band bottom. (0/−1) lies 6.29 eV above the valence-band top and 0.22 eV below the conduction-band bottom.", "At a charge of +1, it has 7 O at 2.28 to 3.80 Å and 11 H at 2.72 to 3.53 Å, where Cs had 11 O at 3.05 to 3.71 Å and 18 H at 3.14 to 3.71 Å (of which 4 O are now 3.73 to 4.39 Å away and 7 H are now 3.83 to 4.37 Å away), and lies 0.9 Å off the site, and 4 O atoms have moved 0.9 to 1.2 Å towards the defect's site. At a charge of 0, with one unpaired electron and 64% of the atoms' spin on one Yb, it has 5 O at 2.29 to 3.77 Å and 7 H at 2.77 to 3.76 Å, where Cs had 11 O at 3.05 to 3.71 Å and 18 H at 3.14 to 3.71 Å (of which 6 O are now 4.00 to 4.53 Å away and 11 H are now 3.77 to 4.50 Å away), and lies 1.1 Å off the site. At a charge of −1, it has 4 O at 2.39 to 3.46 Å and 7 H at 2.81 to 3.83 Å, where Cs had 11 O at 3.05 to 3.71 Å and 18 H at 3.14 to 3.71 Å (of which 7 O are now 3.90 to 4.47 Å away and 11 H are now 3.72 to 4.33 Å away), and lies 0.9 Å off the site.", "Formation energy, not settled: 2.98 eV with the Fermi level in mid-gap (−0.27 eV at the valence-band top and 5.51 eV at the conduction-band bottom), under the conditions of growth that favour the defect most, with chemical potentials, counted from the elements at 0 K, of −6.35 eV for Yb and −2.58 eV for Cs, in equilibrium with H₂ gas at 1000 K and 1 bar, solid H₂O from the Materials Project and solid YbO(OH) from the Materials Project. Where the energy is below zero, the defect would form until it had moved the Fermi level.", "At a charge of 0 the defect can capture a hole from the valence-band top, which frees 5.99 eV. Its luminescence isn't settled, since its levels aren't, so these numbers are only for information. The atoms then move, by 14.1 amu^½ Å in mass-weighted distance, and give 1.68 eV to phonons, so the emission peaks at 4.32 eV. Of that relaxation, 0.61 eV is the correction for the cell's size, mostly for the ions' polarisation beyond it. The motion and its forces are only those within the cell. By the forces that set off that motion, the phonons' mean energy is 57 meV, and so the Huang–Rhys factor is 29. That makes the band 0.73 eV wide at half its height in the cold, and 0.81 eV at 300 K. The two states' parabolas cross 2.8 eV up, which is the classical barrier to capture without light. Any error in HSE06's gap passes into these energies.", "At a charge of +2, +1 and 0 at least one starting structure didn't settle, or rearranged the whole cell, and is left out. Where Yb has a partly filled d or f shell, its levels are less sure, since r²SCAN misplaces such a shell. Spin–orbit coupling is left out, though it is strong in the f shell of Yb. Not every starting structure settled in the search for a distortion that traps an electron at a charge of +1, so a lower state at a charge of 0 may have been missed.", "The remaining notes are on the crystal's structure and ground state.", "Its volume ends 6% smaller than in the measured structure from which it began. The calculation leaves out thermal and zero-point expansion."]}, "run_times": {"this_property": ["Our DFT code, r²SCAN single point, 2 runs (48 atoms): 7 s (24 k-points) and 13 s (80 k-points) on 16 vCPUs (AMD EPYC).", "Our DFT code, r²SCAN single point with band energies, 2 runs (48 atoms, 24 k-points): 8 s (bands at 21 k-points) and 16 s (bands at 72 k-points) on 16 vCPUs (AMD EPYC).", "Our DFT code, HSE06 single point with band energies (48 atoms, 12 k-points, bands at 2 k-points): 1.9 min on 16 vCPUs (AMD EPYC).", "Our DFT code, r²SCAN single point with band energies (48 atoms, 48 k-points, bands at 4 k-points): 9 s on 16 vCPUs (AMD EPYC).", "Our DFT code, r²SCAN DFPT Γ-point phonons, permittivity and Born charges with their ground state (48 atoms, 24 k-points, further k-points of its own for the field's response): 74 s on 16 vCPUs (AMD EPYC).", "pydefect, finite-size charge corrections, 10 runs: 2 to 3 s each on 4 vCPUs, summing to 24 s.", "Its runs, timed or not, include those on the perfect crystal, and any on an element, but not those behind its hull of competing phases."]}}